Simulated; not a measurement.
{"formula": "Li2MgRuO4", "space_group": "P2/m", "property": "refractive index and optical absorption", "method": {"name": "r²SCAN by independent particles, moved to HSE06's gap, without excitons, local fields, phonons or spin–orbit coupling", "program": "dft", "known_error": "We have no test on magnets, and in our tests on 54 other crystals with direct gaps over 1.2 eV, it missed the refractive index measured below the gap by 3% on average."}, "notes": ["The onsets share the error of HSE06's gap. In our one test on a magnet of a 4d or 5d metal HSE06's gap was about 2 eV wider than the measured one, and in 44 magnetic insulators of 3d metals it missed by 0.7 eV on average.", "The remaining notes are on the crystal's structure and ground state.", "r²SCAN can choose the wrong magnetic order, or give one to a crystal that really has none."], "caution": "Some of these results are doubtful; see the notes after them.", "structure": {"cell": {"a": 5.048, "b": 3.038, "c": 5.069, "beta": 108.38}, "sites": [["Li", "1a", 0, 0, 0], ["Li", "1f", 0, 0.5, 0.5], ["Mg", "1e", 0.5, 0.5, 0], ["Ru", "1g", 0.5, 0, 0.5], ["O", "2m", 0.2721, 0, 0.7487], ["O", "2n", 0.2679, 0.5, 0.2671]], "relaxed_in": "r²SCAN", "starting_structure": "a calculated one, made by putting other elements into a structure from the Materials Project or the Crystallography Open Database and relaxing it with the learned potential PET-OMat"}, "values": {"refractive_index_at_long_wavelengths": 2.13, "electronic_permittivity": 4.55, "refractive_index_at_589_nm": 2.23, "refractive_index_at_589_nm_by_polarisation": {"at 42° from a": 2.07, "along b": 2.26, "at 24° from c": 2.36}, "birefringence_at_long_wavelengths": 0.249, "birefringence_at_589_nm": 0.293, "abbe_number": null, "onset_of_direct_absorption_at_1_per_μm_eV": 2.87, "onset_above_band_gap_eV": 0.78, "onset_of_direct_absorption_at_10_per_μm_eV": 3.32, "direct_absorption_at_589_nm_per_μm": 0, "efficiency_of_an_ideal_solar_cell_0.5_μm_thick_by_direct_absorption_percent": 8.5}, "ground_state": {"method": "r²SCAN", "program": "dft", "energy_above_hull_meV_per_atom": 16, "magnetic_order": "antiferromagnetic"}, "notes_on_the_results": {"notes": ["Every transition is moved up by 1.54 eV, which makes the least direct gap 2.26 eV, as in HSE06. The band gap in HSE06 is 2.09 eV, and without phonons nothing is absorbed between the two.", "The transition across r²SCAN's least direct gap is forbidden or nearly so: its Kane energy 2|p|²/m is under 0.01 eV. No transition at that point up to 3.0 eV higher has a mean Kane energy of 1 eV.", "Direct absorption that is under 1 per μm, but can still matter in a thick piece, begins at the least direct gap of 2.26 eV.", "Some polarisation reaches 1 per μm at 2.43 eV, but from 2.54 to 2.85 eV none does, and only at 3.06 eV do they all. The first polarisation lies at 23° from c and the last along b, 90° apart. In between, the strongest absorption falls back to 0.39 per μm, at 2.82 eV.", "Up to 9 eV, the mean ε₂, smoothed by 0.1 eV, has peaks of 2.2 at 3.5 eV, 5.5 at 5.0 eV and 6.6 at 8.0 eV.", "The mean index rises by 0.0773 from 656 to 486 nm, for an Abbe number of 16.0, which doesn't count, since the crystal absorbs at or near those wavelengths.", "Sunlight (AM1.5G) offers 12.6 mA/cm² above the band gap of 2.09 eV, of which a film 500 nm thick on a mirror, with no reflection at its front, absorbs 5.2 by direct transitions. With only the radiative loss of a perfect absorber with that gap, a film's efficiency would be 8.5%. That is as uncertain as the absorption near the edge.", "The shift exceeds the gap that it corrects, so the strength of the absorption near the edge is uncertain. Where that absorption is strong, the index is uncertain too, even at long wavelengths. In a magnet one shift for all transitions is crude, and those within an ion's own shell, which colour many such crystals, are missing.", "A weaker band lies below the main absorption, and the onset at 1 per μm may be either's.", "HSE06 can hold up moments and open a false gap in a compound of a 4d or 5d metal that is really a metal, as many ruthenates and molybdates are.", "The remaining notes are on the crystal's structure and ground state.", "Without a U, the gap in r²SCAN of a compound with moments on an open d shell can be several times too narrow.", "The ground state leaves out spin–orbit coupling, which is strong on Ru, and can change or remove the moments, and with them the order and any gap."]}, "run_times": {"this_property": ["HSE06 single point with band energies (16 atoms, 48 k-points, bands at 9 k-points, spin-polarised): 40 s on 16 vCPUs (Intel Xeon).", "r²SCAN single point with independent-particle optics (16 atoms, 264 k-points, 132-point k-mesh for the optics, 104 bands, k·p interpolation between the k-points, spin-polarised): 56 s on 16 vCPUs (Intel Xeon).", "r²SCAN single point with independent-particle optics (16 atoms, 264 k-points, 1 k-point for the optics, 30 empty bands, spin-polarised): 55 s on 16 vCPUs (Intel Xeon).", "Together these used 40 vCPU-minutes."]}}